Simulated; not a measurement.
{"formula": "NaLi2Bi3S6", "space_group": "C2/m", "property": "relaxed structure and formation energy", "method": {"name": "r²SCAN", "program": "dft", "known_error": "On compounds other than oxides and halides in our tests, it missed measured formation enthalpies by 0.06 eV per atom and volumes by 1.6% on average. Its competing phases and elements may have used any of our builds. Put on one zero, their energies agreed within 0.13 meV per atom in nine of ten, but about one magnetic run in fifty ended in another state."}, "notes": ["A learned potential took the relaxation's first steps, and DFT finished it. No distortion of lower symmetry was looked for, except any that an order of spins or orbitals brings, so the crystal may be unstable against one.", "The values with spin–orbit coupling rest on a further run, with no atom moved. All the others leave it out. In our tests on four compounds of Pb, formation energies lay 0.12 eV per atom below measured enthalpies on average without the coupling, and 0.03 below with it.", "The hull is built from a list of measured and predicted phases of these elements, in the same method. Most of those were relaxed by a learned potential and then loosely by DFT, which in a few left the potential's cell as it was.", "Without spin–orbit coupling, which lowers free atoms of Tl, Pb, Bi and Po, the cohesive energy is too high.", "A label such as Bi1 counts that element's sites, in the structure's order.", "The formation energy is relative to bcc Na, bcc Li, rhombohedral Bi and orthorhombic S₈.", "Our list of phases has no other structure of this formula, so none was compared.", "Without spin–orbit coupling, the gap in r²SCAN of a compound of Pb, Bi or Po can be far wider than the real one, as it is in PbTe and Bi₂Te₃.", "With spin–orbit coupling a gap in r²SCAN is usually too narrow, so it needn't be nearer the real one than the gap without."], "values": {"formation_energy_eV_per_atom": -0.853, "energy_above_hull_meV_per_atom": 6, "cohesive_energy_eV_per_atom": 3.25, "band_gap_eV": 1.79, "gap_is_direct": false, "least_direct_gap_eV": 1.82, "density_g_per_cm3": 5.29, "volume_Å3_per_atom": 22.4, "magnetic_order": "none", "formation_energy_with_spin_orbit_eV_per_atom": -0.763, "band_gap_with_spin_orbit_eV": 1.13, "least_direct_gap_with_spin_orbit_eV": 1.15, "dimensions_of_bonding": 3, "is_polar": false, "nearest_neighbours_Å": {"Li–S": 2.68, "Bi–S": 2.73, "Na–S": 2.85}, "neighbours": {"Na": "6 S (4 at 2.85 and 2 at 2.86 Å) [NaS₆ octahedron, angles 87 to 93°]", "Li": "6 S at 2.68 to 2.88 Å [LiS₆ octahedron, angles 87 to 94°]", "Bi1 and Bi2": "6 S at 2.73 to 2.92 Å [BiS₆ octahedron]", "S1": "3 Bi (1 at 2.73 and 2 at 2.89 Å), 2 Li at 2.73 Å and 1 Na at 2.86 Å", "S2": "3 Li (1 at 2.79 and 2 at 2.88 Å) and 3 Bi (2 at 2.80 and 1 at 2.86 Å)", "S3": "1 Li at 2.68 Å, 3 Bi (2 at 2.81 and 1 at 2.92 Å) and 2 Na at 2.85 Å"}, "shortest_distances_of_other_pairs_Å": {"Li–Bi": 3.93, "Na–Li": 3.94, "Na–Bi": 3.99}, "lowest_mixture_of_other_formulas": [{"formula": "LiBiS2", "space_group": "R-3m", "share_of_atoms": 0.667, "formation_energy_eV_per_atom": -0.849, "structure_is_from": "the Materials Project"}, {"formula": "NaBiS2", "space_group": "R-3m", "share_of_atoms": 0.333, "formation_energy_eV_per_atom": -0.878, "structure_is_from": "the Materials Project"}], "energy_above_that_mixture_meV_per_atom": 6}, "structure": {"cell": {"a": 17.255, "b": 4.001, "c": 7.978, "beta": 102.6}, "sites": [["Na", "2a", 0, 0, 0], ["Li", "4i", 0.3353, 0, 0.6761], ["Bi", "2c", 0, 0, 0.5], ["Bi", "4i", 0.3322, 0, 0.1693], ["S", "4i", 0.17, 0, 0.093], ["S", "4i", 0.1696, 0, 0.5855], ["S", "4i", 0.4945, 0, 0.7438]], "relaxed_in": "r²SCAN", "before_relaxation": {"source": "a calculated one from the Alexandria database", "space_group": "C2/m", "cell": {"a": 17.336, "b": 4.018, "c": 8.016, "beta": 102.67}, "sites": [["Na", "2a", 0, 0, 0], ["Li", "4i", 0.3343, 0, 0.6731], ["Bi", "2c", 0, 0, 0.5], ["Bi", "4i", 0.3327, 0, 0.1688], ["S", "4i", 0.17, 0, 0.0928], ["S", "4i", 0.1696, 0, 0.5844], ["S", "4i", 0.4944, 0, 0.7435]]}}, "notes_on_the_results": {"notes": ["Through its 6 S, Na shares edges with 2 Na, 4 Li and 6 Bi, and corners with 6 Bi. Through its 6 S, Li shares edges with 2 Na, 4 Li and 6 Bi, and corners with 6 Bi. Through its 6 S, Bi1 shares edges with 2 Na, 4 Li and 6 Bi, and corners with 4 Na and 2 Li. Through its 6 S, Bi2 shares edges with 2 Na, 4 Li and 6 Bi, and corners with 1 Na and 5 Li.", "No moments survive from a start with parallel spins.", "The band gap is indirect, from a point near k = (0.77, 0, 0.4) to the zone-boundary point k = (1, 0, −0.5). At their nearest, the two edges' k-points lie 0.13 Å⁻¹ apart. The least direct gap lies at the zone-boundary point k = (1, 0, −0.5). Here k is in the reciprocal axes of the conventional cell."]}, "run_times": {"relaxation_and_ground_state": ["The learned potential PET-MAD, first guess at the structure, which DFT may not use (12 atoms): 9 s on 4 vCPUs (AMD EPYC).", "r²SCAN single point, 3 runs (12 atoms): from 6 s (25 k-points) to 12 s (162 k-points) on 4 vCPUs, summing to 26 s.", "r²SCAN relaxation (12 atoms, 36 k-points, 6 steps): 9 s on 4 vCPUs (AMD EPYC).", "r²SCAN single point with band energies (12 atoms, 36 k-points, bands at 86 k-points): 8 s on 16 vCPUs (AMD EPYC).", "r²SCAN single point with band energies (12 atoms, 36 k-points, bands at 51 k-points): 8 s on 4 vCPUs (AMD EPYC).", "r²SCAN+SOC single point with band energies, 2 runs (12 atoms, 25 k-points): 8 s (with a search for the band edges over many further k-points) and 9 s (bands at 11 k-points) on 16 vCPUs (AMD EPYC).", "Together these used 10 vCPU-minutes."]}}